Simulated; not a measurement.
{"formula": "Rb2MgBr4", "space_group": "P2_1/m", "property": "refractive index and optical absorption", "method": {"name": "r²SCAN+rVV10 by independent particles, moved to HSE06's gap, without excitons, local fields, phonons or spin–orbit coupling", "program": "dft", "known_error": "In our tests on 54 crystals with direct gaps over 1.2 eV, it missed the refractive index measured below the gap by 3% on average, while Abbe numbers were about a quarter too high, and absorption near the edge was often only half the measured."}, "notes": ["The onsets rest on HSE06's gap, which is too narrow in such halides, and leave out excitons, which lower a real edge and so take back part of that error. In our tests on five, that gap lay from 1.5 eV under the measured edge of absorption to 0.3 above it.", "The remaining notes are on the crystal's structure and ground state.", "The gap of a halide in r²SCAN+rVV10 is typically 25 to 35% too narrow, by our tests."], "caution": "Some of these results are doubtful; see the notes after them.", "values": {"refractive_index_at_long_wavelengths": 1.66, "electronic_permittivity": 2.75, "refractive_index_at_589_nm": 1.68, "refractive_index_at_589_nm_by_polarisation": {"along b": 1.68, "nearly perpendicular to the bc plane": 1.68, "at 3° from c": 1.69}, "birefringence_at_long_wavelengths": 0.012, "birefringence_at_589_nm": 0.012, "abbe_number": 38, "onset_of_direct_absorption_at_1_per_μm_eV": 5.61, "onset_above_band_gap_eV": 0.3, "onset_of_direct_absorption_at_10_per_μm_eV": 6.45, "direct_absorption_at_589_nm_per_μm": 0, "efficiency_of_an_ideal_solar_cell_0.5_μm_thick_by_direct_absorption_percent": 0.0}, "structure": {"cell": {"a": 7.266, "b": 7.51, "c": 9.684, "beta": 110.04}, "sites": [["Rb", "2e", 0.1932, 0.25, 0.0374], ["Rb", "2e", 0.2989, 0.25, 0.5837], ["Mg", "2e", 0.7919, 0.25, 0.2155], ["Br", "2e", 0.5716, 0.25, 0.3604], ["Br", "2e", 0.6221, 0.25, 0.9433], ["Br", "4f", -0.019, 0.0068, 0.722]], "relaxed_in": "r²SCAN+rVV10", "starting_structure": "a calculated one from the Alexandria database"}, "ground_state": {"method": "r²SCAN+rVV10", "program": "dft", "energy_above_hull_meV_per_atom": 23, "magnetic_order": "none"}, "notes_on_the_results": {"notes": ["Every transition is moved up by 0.58 eV, which makes the least direct gap 5.31 eV, as in HSE06. That is also its band gap.", "The transition across r²SCAN+rVV10's least direct gap, at Γ, is allowed: its Kane energy 2|p|²/m is 1.35 eV, as a mean over polarisations.", "Some polarisation reaches 1 per μm at 5.35 eV, and at 5.81 eV all of them do, a spread of 0.46 eV. The first polarisation lies along b and the last at 24° from c, 90° apart.", "Up to 12 eV, the mean ε₂, smoothed by 0.1 eV, has peaks of 4.4 at 7.9 eV and 4.3 at 9.1 eV.", "Spin–orbit coupling, which is left out, narrows the band gap by 0.07 eV, and may move the onsets by as much.", "The remaining notes are on the crystal's structure and ground state.", "Another structure of this formula, one built by analogy with a form of Rb₂MgCl₄, in space group I4/mmm, lies 14 meV per atom below the crystal."]}, "run_times": {"this_property": ["HSE06 single point with band energies (14 atoms, 12 k-points, bands at 6 k-points): 17 s on 16 vCPUs (Intel Xeon).", "r²SCAN+rVV10 single point with independent-particle optics (14 atoms, 36 k-points, 141 bands, k·p interpolation between the k-points): 92 s on 4 vCPUs (Intel Xeon).", "r²SCAN+rVV10 single point with independent-particle optics (14 atoms, 36 k-points, 1 k-point for the optics, 46 empty bands): 33 s on 4 vCPUs (Intel Xeon).", "Together these used 13 vCPU-minutes."]}}